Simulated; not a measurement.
{"formula": "CeAgSi2", "space_group": "Cmcm", "property": "plasma frequency and Fermi velocity", "method": {"name": "r²SCAN", "program": "The DFT code and BoltzTraP2 26.3.1", "known_error": "In our tests on 28 metals, its plasma frequencies missed the measured ones by 13% in the median and were mostly too high, most of all in the magnets Fe and FeSn, at 1.7 and 2.6 times the measured."}, "notes": ["BoltzTraP2 interpolated the bands from 3838 irreducible k-points. The sums over the Fermi surface are at 300 K, without spin–orbit coupling. The plasma frequency is Drude's, unscreened. All electrons are taken to have one mean free path λ, which isn't calculated. Correlations that make electrons heavier are left out.", "These are the figures of the magnetic order that is given, and can change much with that order.", "Where Ce's 4f states lie at the Fermi level, their correlation can make the real velocity and plasma frequency far lower.", "The remaining notes are on the crystal's structure and ground state.", "r²SCAN leaves the 4f electron of trivalent Ce at the Fermi level, which can make an insulator a metal. A partly filled 4f shell has several states in r²SCAN, and a calculation can end in one that is up to 0.1 eV per atom above the lowest.", "r²SCAN can give a metal moments that are too large, or that the real one lacks, and can choose the wrong order."], "structure": {"cell": {"a": 4.239, "b": 17.54, "c": 4.244}, "sites": [["Ce", "4c", 0, 0.0976, 0.25], ["Ag", "4c", 0, 0.7518, 0.25], ["Si", "4c", 0, 0.3357, 0.25], ["Si", "4c", 0, 0.4676, 0.25]], "relaxed_in": "r²SCAN", "starting_structure": "a calculated one from the Materials Project"}, "values": {"plasma_frequency_eV": 2.37, "rms_fermi_velocity_1e5_m_per_s": 3.2, "resistivity_times_mean_free_path_1e-16_ohm_m2": 31.7, "lowest_plasma_frequency_eV": 2.18, "highest_plasma_frequency_eV": 2.64, "resistivity_times_mean_free_path_along_best_axis_1e-16_ohm_m2": 26.1, "resistivity_times_mean_free_path_along_worst_axis_1e-16_ohm_m2": 37.1}, "ground_state": {"method": "r²SCAN", "program": "dft", "energy_above_hull_meV_per_atom": 0, "magnetic_order": "antiferromagnetic"}, "notes_on_the_results": {"notes": ["The plasma frequency is 2.64 eV along c, 2.27 along a and 2.18 along b, with a root mean square of 2.37. On their own k-mesh, these sums have 0.42 states per eV and atom at the Fermi level.", "The resistivity times λ is 26.1 × 10⁻¹⁶ Ω m² along c, 34.0 along a and 37.1 along b, with a harmonic mean of 31.7."]}, "run_times": {"this_property": ["r²SCAN single point with band energies, 15 runs (16 atoms, 294 k-points, spin-polarised): from 62 s (bands at 72 k-points) to 7.3 min (bands at 496 k-points) on 16 vCPUs, summing to 43 min.", "BoltzTraP2, band interpolation and Boltzmann transport, 4 runs (16 atoms): from 3 s (16 bands, 72 irreducible k-points) to 11 s (18 bands, 1,343 irreducible k-points) on 4 vCPUs (AMD EPYC), summing to 25 s.", "BoltzTraP2, band interpolation and Boltzmann transport (16 atoms, 18 bands, 3,838 irreducible k-points): 56 s on 32 vCPUs (AMD EPYC).", "Together these used 12 vCPU-hours."]}}